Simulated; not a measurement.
{"formula": "Ti2MnSi2", "space_group": "P4/mbm", "property": "plasma frequency and Fermi velocity", "method": {"name": "r²SCAN", "program": "The DFT code and BoltzTraP2 26.3.1", "known_error": "In our tests on 28 metals, its plasma frequencies missed the measured ones by 13% in the median and were mostly too high, most of all in the magnets Fe and FeSn, at 1.7 and 2.6 times the measured."}, "notes": ["BoltzTraP2 interpolated the bands from 150 irreducible k-points. The sums over the Fermi surface are at 300 K, without spin–orbit coupling. The plasma frequency is Drude's, unscreened. All electrons are taken to have one mean free path λ, which isn't calculated. Correlations that make electrons heavier are left out.", "These are the figures of the magnetic order that is given, and can change much with that order.", "The remaining notes are on the crystal's structure and ground state.", "r²SCAN can give a metal moments that are too large, or that the real one lacks, and can choose the wrong order."], "structure": {"cell": {"a": 6.354, "c": 3.592}, "sites": [["Ti", "4g", 0.1711, 0.6711, 0], ["Mn", "2b", 0, 0, 0.5], ["Si", "4h", 0.3695, 0.8695, 0.5]], "relaxed_in": "r²SCAN", "starting_structure": "a calculated one from the Alexandria database"}, "values": {"plasma_frequency_eV": 3.13, "rms_fermi_velocity_1e5_m_per_s": 3.36, "resistivity_times_mean_free_path_1e-16_ohm_m2": 17.4, "lowest_plasma_frequency_eV": 3.07, "highest_plasma_frequency_eV": 3.15, "resistivity_times_mean_free_path_along_best_axis_1e-16_ohm_m2": 17.1, "resistivity_times_mean_free_path_along_worst_axis_1e-16_ohm_m2": 18.0, "spin_polarisation_of_current_percent": 15}, "ground_state": {"method": "r²SCAN", "program": "dft", "energy_above_hull_meV_per_atom": 27, "magnetic_order": "ferromagnetic"}, "notes_on_the_results": {"notes": ["The plasma frequency is 3.15 eV in the ab plane and 3.07 along c, with a root mean square of 3.13.", "The resistivity times λ is 17.1 × 10⁻¹⁶ Ω m² in the ab plane and 18.0 along c, with a harmonic mean of 17.4.", "The mean plasma frequency is 2.37 eV for the majority spin and 2.04 eV for the minority spin, which add in squares. In these sums the two spins have 0.27 and 0.21 states per eV and atom, with root-mean-square velocities of 3.39 and 3.32 × 10⁵ m/s. With one relaxation time, the current's spin polarisation is 15%, in favour of the majority spin."]}, "run_times": {"this_property": ["r²SCAN single point with band energies, 3 runs (10 atoms, 576 k-points, spin-polarised): from 8 s (bands at 64 k-points) to 23 s (bands at 150 k-points) on 16 vCPUs, summing to 47 s.", "BoltzTraP2, band interpolation and Boltzmann transport, 2 runs (10 atoms): 5 s (11 bands, 64 irreducible k-points) and 5 s (12 bands, 150 irreducible k-points) on 4 vCPUs (AMD EPYC).", "Together these used 13 vCPU-minutes."]}}